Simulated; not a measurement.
{"formula": "Sc2VPd9", "space_group": "P4/mmm", "property": "magnetocrystalline anisotropy and orbital moments", "method": {"name": "r²SCAN with spin–orbit coupling, in the projected form, by second variation, summed by tetrahedra", "program": "dft", "known_error": "On 20 ferromagnetic metals in our tests, given their measured structures and orders, it had the measured easy direction for 16 and the anisotropy constant within a factor of two for 10, but another order can reverse its sign. r²SCAN has no unique form for spins that can tilt. On 60 random magnets with small cells, in the DFT code but with smearing, older PAW data and coarser k-meshes, the spin–orbit part in its multicollinear form, which we trust less, differed from the projected form's by a median of 21%, and had the other sign for 6. In the projected form, second variation came within 10% of self-consistent runs for 56 of the 58 of those that had both."}, "notes": ["In the calculated order, spins are opposed in all of the V–V pairs at 3.93 Å and in none at 5.56 Å. The real crystal's pattern can be another.", "The anisotropy is for 0 K, and includes the dipolar energy. We haven't tested the orbital moments against measurements.", "The remaining notes are on the crystal's structure and ground state.", "r²SCAN can give a metal moments that are too large, or that the real one lacks, and can choose the wrong order."], "values": {"anisotropy_constant_MJ_per_m3": -0.16, "anisotropy_energy_meV_per_magnetic_atom": -0.19, "easy_plane_at_right_angles_to": "c", "direction_is_clear_of_the_k_point_error": true, "orbital_moments_μB": {"spins along c": {"V": 0.007}, "spins along a": {"V": 0.014}}}, "structure": {"cell": {"a": 3.935, "c": 11.847}, "sites": [["Sc", "2g", 0, 0, 0.3335], ["V", "1a", 0, 0, 0], ["Pd", "1c", 0.5, 0.5, 0], ["Pd", "2e", 0, 0.5, 0.5], ["Pd", "2h", 0.5, 0.5, 0.3292], ["Pd", "4i", 0, 0.5, 0.1584]], "relaxed_in": "r²SCAN", "starting_structure": "a calculated one from the Alexandria database"}, "ground_state": {"method": "r²SCAN", "program": "dft", "energy_above_hull_meV_per_atom": 0, "magnetic_order": "antiferromagnetic"}, "notes_on_the_results": {"notes": ["Spin–orbit coupling is added to the collinear state by second variation. In r²SCAN the spin moments within atomic spheres are V ±1.59 μB.", "The spins lie in the plane at right angles to c. Along c they cost 0.186 meV per magnetic atom more, so K = −0.162 MJ/m³, to within about 0.012 from the k-points and how they are summed.", "In meV per magnetic atom, the energy along a less that along c is made of −0.215 from spin–orbit coupling in second variation with smearing, +0.025 from removing the smearing and +0.005 from the dipolar fields between the atoms (without a sample's shape). Half the change in each element's spin–orbit energy is Sc −0.002, V +0.066, Pd −0.290. That splits what two elements cause together equally between them, and would add up to the first part if second order were exact.", "Orbital moments are means over a site's atoms, projected on orthogonalised (Löwdin) atomic orbitals, in second variation, and positive where parallel to the atom's spin.", "The dipolar part is summed over the spin density of the run without spin–orbit coupling. It leaves out each atom's field on itself, taking an atom to be all the points that lie nearest to it. With touching spheres as the atoms, it would be +0.004 meV per magnetic atom, in place of +0.005.", "In its projected form, r²SCAN sees the spin density only along the direction that is being tested, so a tilt of the spins away from that direction has no exchange field.", "The finest k-mesh has 1,176 points. The directions' energies are summed on it by tetrahedra, which have no smearing but converge more slowly with the k-mesh. The density, the spin and orbital moments and the elements' shares have a Gaussian smearing of 0.1 eV. The PAW data and the cutoff, of 429 eV, are the defaults of the DFT code."]}, "run_times": {"this_property": ["r²SCAN single point (24 atoms, 147 k-points, spin-polarised): 63 s on 8 vCPUs (Intel Xeon).", "NumPy and SciPy, dipolar sum over the spin density: 17 s on 8 vCPUs (Intel Xeon).", "r²SCAN single point with force-theorem magnetic anisotropy, continued from the converged state (24 atoms, 147 k-points, 1,176-point k-mesh for the non-self-consistent bands, spin-polarised): 11 min on 8 vCPUs (Intel Xeon).", "Together these used 1.7 vCPU-hours."]}}